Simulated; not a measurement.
{"film": "amorphous In–Zn oxide (In:Zn = 1:2)", "defect": "one added H", "method": "Plane-wave PAW DFT in VASP 6.6.1, with the potentials In_d, Ga_d_GW, Zn, O and H, at 450 eV, in a periodic amorphous cell of about 72 metal atoms, made self-consistent at the one k-point (¼, ¼, ¼). Each run begins with a rough one in PBEsol, which in a charged cell gives a BRMIX warning, as it starts from neutral atoms. Every run is a single point at a structure that r²SCAN relaxed in our DFT code, in a cell that a learned potential had quenched. A defect's structure is a minimum from a search about one site. It needn't be the lowest there, nor its charge the stable one. The cell has one defect for about 100 O, and a uniform background cancels any charge. Its O are matched to the perfect film's by the least movement, which also names any vacant site, and a distance from the defect is from the nearest of that site and its H. The O K edge is the absorption of X-rays by one O's 1s electron, in the dipole approximation, as the mean of three polarisations. The cell is made self-consistent, without spin, with a whole 1s electron or half of one taken from that O and from the cell, in the meta-GGA r²SCAN or LAK. With that density held, the empty levels are found at four special k-points. A line's energy is its level, plus the cost in total energy of the whole hole in the same functional, plus one constant for each method, which puts crystalline ZnO's highest peak at 537.6 eV, the median of seven published spectra, which span 1.1 eV. Lines are Gaussians, 1 eV wide at half height, and there are no vibrations or excitations of a second electron. Everything is for 528 to 548 eV. The edge is where the cross-section first reaches 0.25 Mb, the mean energy is weighted by it, and a peak is a maximum that stands out by 3% of the highest. An initial-state shift is the depth of r²SCAN's 1s level with no hole, less the mean in the perfect cell. For that, the levels of the half of the atoms that lie furthest from the defect are aligned with the perfect cell's. The O is the hydroxyl's, or at a vacancy the one within 4 Å whose level the vacancy changes most, up or down. It's compared with the O at the same site of the perfect film. A film's spectrum would be the mean over all its O. The initial-state shifts aren't corrected for the charged defect's periodic images or background. In, Ga and Zn count as bonded to O within 2.65, 2.35 and 2.5 Å, and to H within 2.45, 2.2 and 2.25, and H to O within 1.3.", "film's_making": "The film is modelled by 7 cubic, periodic and stoichiometric cells of 156 atoms, with no surface and no hydrogen of their own. A learned potential cooled each from a melt, at 10 K/ps from 1,900 to 700 K, at no pressure. 1 more of this film's cells was dropped for beginning to crystallise. r²SCAN relaxed the cells to zero pressure, though a cube keeps a shear stress of about 1 GPa, and aged them: it put a vacancy (neutral, and +2) or a proton at each O, or a hydride beside each metal atom, relaxed, undid that and relaxed again, and kept any form that was over 0.04 eV lower with no O–O or metal–metal bond. A wider search can still find lower ones. A sputtered or ALD film isn't made so, and its structure may differ.", "known_errors": "At three sites in r²SCAN with a whole hole, a 3×3×3 mesh in place of the four k-points changed the cross-section by 1% on average, and moved the edge and peaks by at most 0.1 eV, though a faint peak can come or go. No larger cell was tried, and no second code has repeated a spectrum.", "lab_check": "Six measured peaks of crystalline β-Ga₂O₃, In₂O₃ and Mg(OH)₂ were compared with our nearest ones. On the scale that we had fixed beforehand, from the highest peaks of ZnO and MgO, r²SCAN's with a whole hole were 1.0 eV off on average, or 30% of the peaks' spacing, which misses our bar of 15%. That matched different peaks of MgO, so after seeing the spectra we set the scale here on ZnO alone. On it the miss is 0.5 eV (15%) with a whole hole in either functional, which is no fresh test. Half a hole does as well on the oxides, but gives no separate first peak in the hydroxide. The heights weren't checked, and we found no measured spectrum of a film like these or of a defect.", "series": "O K edges: added H atoms in amorphous In–Zn oxide (In:Zn = 1:2)", "cell": {"name": "cell 6, site 135", "atoms_with_no_defect": "In24 Zn48 O84", "side_Å": 12.61, "film's_density_g/cm³": 6.17}, "charge": "+1", "hydrogen_is": "a hydroxyl", "atoms_within_4_Å_of_the_defect_or_described_below,_by_their_numbers_in_this_cell,_xyz_in_Å": "H 156: 0.00 0.00 0.00; O 78: -0.40 0.58 -0.79; O 135: 0.52 -0.83 1.02; Zn 28: 0.42 2.30 -0.41; Zn 42: -2.21 0.80 -0.33; Zn 34: 0.14 -0.60 -2.38; Zn 25: -0.96 -0.83 2.24; In 1: 0.97 -2.44 -0.27; O 107: 1.96 -0.98 -1.62; Zn 44: 2.08 -0.22 1.99; O 106: -2.56 -0.25 1.32; O 113: -0.70 -2.26 -1.72; O 83: 2.33 2.24 -0.53; Zn 39: 3.05 0.55 -1.16; O 142: -0.05 3.34 1.11; O 131: -0.94 1.12 3.36; O 141: 3.63 0.23 0.93; O 126: -2.79 2.39 0.78; O 137: 0.14 3.20 -2.15; O 81: 2.05 1.66 2.83; Zn 57: 0.34 2.61 2.92; O 102: -0.37 0.39 -3.92", "O": "atom 78", "is": "a hydroxyl's O", "neighbours_(and_how_many_O_each_metal_has)": "Zn at 1.89 Å (4 O), Zn at 1.94 Å (4 O), Zn at 2.05 Å (4 O); H at 1.060 Å", "from_the_defect_Å": 1.06, "in_the_perfect_film": "Zn at 1.83 Å (4 O), Zn at 1.89 Å (4 O), Zn at 1.95 Å (4 O), Zn at 2.13 Å (5 O)", "moved_from_there_Å": 0.78, "initial-state_shift_in_r²SCAN_eV": 1.13, "of_which_the_change_from_the_perfect_film_eV": 1.12, "absorption_in_the_perfect_film": {"cross-section_in_Mb_at_every_0.5_eV_from_528_eV": {"r²SCAN, whole hole": "0.00 0.00 0.00 0.00 0.00 0.01 0.04 0.10 0.21 0.33 0.47 0.64 0.75 0.97 1.10 0.95 0.82 0.87 0.94 0.89 0.81 0.74 0.59 0.47 0.42 0.40 0.41 0.41 0.42 0.46 0.45 0.42 0.42 0.43 0.46 0.48 0.46 0.41 0.35 0.31 0.31", "r²SCAN, half a hole": "0.00 0.00 0.00 0.00 0.01 0.03 0.08 0.15 0.21 0.30 0.42 0.57 0.77 0.94 0.97 0.89 0.87 1.04 1.17 1.10 1.09 0.97 0.76 0.61 0.52 0.50 0.51 0.51 0.55 0.56 0.52 0.49 0.49 0.53 0.58 0.57 0.53 0.44 0.37 0.35 0.36", "LAK, whole hole": "0.00 0.00 0.00 0.00 0.00 0.02 0.05 0.12 0.25 0.36 0.50 0.64 0.77 1.00 1.06 0.88 0.79 0.85 0.90 0.83 0.77 0.71 0.57 0.46 0.40 0.38 0.39 0.39 0.39 0.43 0.43 0.41 0.40 0.41 0.44 0.47 0.45 0.40 0.33 0.30 0.31"}, "peaks_in_eV_(and_Mb)": {"r²SCAN, whole hole": "534.9 (1.10), 537.0 (0.94), 542.6 (0.46), 545.4 (0.48)", "r²SCAN, half a hole": "534.8 (0.98), 537.0 (1.17), 542.3 (0.56), 545.0 (0.58)", "LAK, whole hole": "534.8 (1.08), 536.9 (0.90), 542.8 (0.44), 545.5 (0.47)"}, "edge_eV": {"r²SCAN, whole hole": 532.16, "r²SCAN, half a hole": 532.25, "LAK, whole hole": 532.02}, "mean_energy_eV": {"r²SCAN, whole hole": 538.85, "r²SCAN, half a hole": 539.09, "LAK, whole hole": 538.75}}, "absorption_with_the_defect": {"cross-section_in_Mb_at_every_0.5_eV_from_528_eV": {"r²SCAN, whole hole": "0.00 0.00 0.00 0.00 0.00 0.00 0.00 0.00 0.02 0.06 0.13 0.26 0.38 0.46 0.55 0.66 0.80 0.82 0.82 0.96 1.07 1.02 1.02 1.19 1.35 1.27 1.06 0.81 0.58 0.49 0.45 0.39 0.34 0.34 0.38 0.42 0.46 0.50 0.49 0.42 0.35", "r²SCAN, half a hole": "0.00 0.00 0.00 0.00 0.00 0.00 0.00 0.01 0.04 0.09 0.16 0.25 0.34 0.41 0.48 0.60 0.66 0.65 0.73 0.89 1.10 1.19 1.07 0.94 0.87 0.90 1.11 1.26 1.25 1.14 0.88 0.64 0.52 0.50 0.52 0.55 0.62 0.64 0.58 0.48 0.40", "LAK, whole hole": "0.00 0.00 0.00 0.00 0.00 0.00 0.00 0.00 0.02 0.07 0.15 0.27 0.38 0.44 0.53 0.65 0.79 0.80 0.79 0.93 1.04 0.98 0.98 1.19 1.38 1.29 1.03 0.76 0.54 0.45 0.43 0.39 0.34 0.34 0.37 0.40 0.44 0.48 0.48 0.42 0.35"}, "peaks_in_eV_(and_Mb)": {"r²SCAN, whole hole": "538.0 (1.07), 540.1 (1.36), 546.6 (0.50)", "r²SCAN, half a hole": "538.4 (1.20), 541.6 (1.26), 546.3 (0.64)", "LAK, whole hole": "538.0 (1.04), 540.1 (1.39), 546.7 (0.49)"}, "edge_eV": {"r²SCAN, whole hole": 533.47, "r²SCAN, half a hole": 533.47, "LAK, whole hole": 533.41}, "mean_energy_eV": {"r²SCAN, whole hole": 539.97, "r²SCAN, half a hole": 540.57, "LAK, whole hole": 539.95}}, "change_from_the_perfect_film_eV": {"edge": {"r²SCAN, whole hole": 1.3, "r²SCAN, half a hole": 1.23, "LAK, whole hole": 1.39}, "mean energy": {"r²SCAN, whole hole": 1.12, "r²SCAN, half a hole": 1.48, "LAK, whole hole": 1.2}}, "run_times": ["r²SCAN ground state, with core levels and field gradients, in VASP, 2 runs (156 to 157 atoms): 397 to 524 s each on 16 vCPUs (AMD EPYC, Intel Xeon).", "r²SCAN single point with a core hole, and its absorption at that density, in VASP, 2 runs (156 to 157 atoms): 1,408 to 1,605 s each on 16 vCPUs (AMD EPYC).", "r²SCAN single point with half a core hole, and its absorption at that density, in VASP, 2 runs (156 to 157 atoms): 1,443 to 1,612 s each on 16 vCPUs (AMD EPYC, Intel Xeon).", "LAK single point with a core hole, and its absorption at that density, in VASP, 2 runs (156 to 157 atoms): 1,670 to 1,731 s each on 16 vCPUs (AMD EPYC).", "LAK ground state, with core levels and field gradients, in VASP, 2 runs (156 to 157 atoms): 445 to 566 s each on 16 vCPUs (Intel Xeon)."]}